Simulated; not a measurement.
{"formula": "Bi5Sb7", "space_group": "Cm", "property": "electric field gradients and quadrupole couplings", "method": {"name": "r²SCAN+rVV10", "program": "dft", "known_error": "These runs use's own PAW data, which differ from the ground state's."}, "notes": ["Spin–orbit coupling is left out, which can move the gradients at and beside Bi and Sb. In our tests it moved some heavy elements' by next to nothing, and Bi's in Bi₂Se₃ by over half."], "caution": "The crystal's structure or ground state is in some doubt; see the notes after the results.", "structure": {"cell": {"a": 7.64, "b": 13.244, "c": 8.19, "beta": 108.12}, "sites": [["Bi", "2a", 0, 0, 0], ["Bi", "4b", 0, 0.1666, 0.5037], ["Bi", "4b", 0.4983, 0.1676, 1], ["Sb", "2a", 0.2664, 0, 0.7989], ["Sb", "2a", 0.4994, 0, 0.4988], ["Sb", "2a", 0.7595, 0, 0.3039], ["Sb", "4b", 0.2637, 0.334, 0.7976], ["Sb", "4b", 0.2707, 0.1629, 0.3048]], "relaxed_in": "r²SCAN+rVV10", "starting_structure": "a guess, made by putting other elements into another crystal's structure, and relaxing or resizing it with learned potentials"}, "values": {"sites": {"Bi1": {"Vzz_1e21_V_per_m2": -7.75, "asymmetry": 0.33, "Vzz_axis": "at 30° to its shortest bond (to Sb)", "isotope": "209Bi", "quadrupole_coupling_size_MHz": 79.1, "highest_NQR_line_MHz": 13.1}, "Bi2": {"Vzz_1e21_V_per_m2": -5.1, "asymmetry": 0.08, "Vzz_axis": "at 56° to its shortest bond (to Sb)", "isotope": "209Bi", "quadrupole_coupling_size_MHz": 52.1, "highest_NQR_line_MHz": 8.68}, "Bi3": {"Vzz_1e21_V_per_m2": -6.18, "asymmetry": 0.52, "Vzz_axis": "at 41° to its shortest bond (to Sb)", "isotope": "209Bi", "quadrupole_coupling_size_MHz": 63.1, "highest_NQR_line_MHz": 10.3}, "Sb1": {"Vzz_1e21_V_per_m2": -5.76, "asymmetry": 0.2, "isotope": "121Sb", "quadrupole_coupling_size_MHz": 75.7, "highest_NQR_line_MHz": 22.5}, "Sb2": {"Vzz_1e21_V_per_m2": -6.45, "asymmetry": 0.06, "isotope": "121Sb", "quadrupole_coupling_size_MHz": 84.6, "highest_NQR_line_MHz": 25.4}, "Sb3": {"Vzz_1e21_V_per_m2": -7.23, "asymmetry": 0.66, "isotope": "121Sb", "quadrupole_coupling_size_MHz": 94.9, "highest_NQR_line_MHz": 26.6}, "Sb4": {"Vzz_1e21_V_per_m2": -5.19, "asymmetry": 0.26, "isotope": "121Sb", "quadrupole_coupling_size_MHz": 68.2, "highest_NQR_line_MHz": 20.2}, "Sb5": {"Vzz_1e21_V_per_m2": -7.14, "asymmetry": 0.69, "isotope": "121Sb", "quadrupole_coupling_size_MHz": 93.7, "highest_NQR_line_MHz": 26.1}}}, "ground_state": {"method": "r²SCAN+rVV10", "program": "dft", "energy_above_hull_meV_per_atom": null, "magnetic_order": "none"}, "notes_on_the_results": {"notes": ["The gradients are for atoms at rest. Vzz is the tensor's principal value of largest size. A coupling is the size of eQVzz/h, for the isotope's tabulated quadrupole moment Q (Stone, IAEA, INDC(NDS)-0833, 2021, and for Bi arXiv:2503.19488). A site's number counts its element's sites in the structure's order.", "By Löwdin's projections in the DFT code, Bi1's p orbital along the axis of Vzz holds 1.03 electrons, and the two across it 0.98 each on average; Bi2's p orbital along the axis of Vzz holds 1.02 electrons, and the two across it 0.97 each on average; Bi3's p orbital along the axis of Vzz holds 1.02 electrons, and the two across it 0.98 each on average. These counts move charge from anions to cations, so they compare only between sites with like neighbours, and to about 0.03 electron. In our tests an imbalance of under 0.2 electron followed the gradient poorly.", "At Sb1, Sb2, Sb3, Sb4 and Sb5, a coarser mesh of k-points may change the gradient by up to a quarter, or by 0.04 × 10²¹ V/m² where it is small.", "The remaining notes are on the crystal's structure and ground state.", "The ground state's bands, in r²SCAN+rVV10, touch or overlap only slightly, and that functional can close a real gap.", "We don't give the energy above the hull, which is in doubt."]}, "run_times": {"this_property": ["r²SCAN+rVV10 single point with electric field gradients (12 atoms, 567 k-points): 64 s on 16 vCPUs (Intel Xeon).", "r²SCAN+rVV10 single point with electric field gradients on a coarser k-mesh as a check (12 atoms, 240 k-points): 2.4 min on 4 vCPUs (Intel Xeon).", "r²SCAN+rVV10 single point (12 atoms, 100 k-points): 27 s on 16 vCPUs (AMD EPYC).", "Together these used 34 vCPU-minutes."]}}